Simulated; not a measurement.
{"formula": "BaP4Te2", "space_group": "Pnma", "property": "point defect", "of": {"defect": "Ge on P's site", "site": ["P", "4c", 0.3785, 0.25, 0.1206]}, "method": {"name": "r²SCAN+rVV10 supercell at one k-point, searched from several starting structures in PBEsol, corrected for its size, and set against HSE06's band edges", "program": "VASP 6.6.1, with our DFT code for the band edges and the permittivity, and pydefect 0.10.1 for the correction", "known_error": "Twenty-four acceptors' levels were 0.26 eV from measured ones on average, and mostly too deep; formation energies were 0.5 eV off for Schottky and Frenkel pairs, nearly all in halides, and a like calculation of neutral oxygen vacancies was 0.8 eV off."}, "notes": ["The remaining notes are on the crystal's structure and ground state.", "The gap in r²SCAN+rVV10 is typically 20 to 30% too narrow, by our tests."], "caution": "Some of these results are doubtful; see the notes after them.", "values": {"host_band_gap_eV": 1.7, "stable_charges": [1, 0, -1], "transition_levels": [{"charges": "+1/0", "above_valence_band_eV": 0.22, "below_conduction_band_eV": 1.48}, {"charges": "0/-1", "above_valence_band_eV": 0.33, "below_conduction_band_eV": 1.37}], "formation_energy_with_fermi_level_at_valence_band_top_eV": {"+1": 0.74, "0": 0.97, "-1": 1.3}, "formation_energy_with_fermi_level_in_mid_gap_eV": 0.45, "growth_for_these_energies": {"favours_the_defect": "most", "chemical_potentials_from_elements_at_0_K_eV": {"Ge": -0.06, "P": -0.01}, "in_equilibrium_with": ["solid BaTe from the Materials Project", "solid BaGe₇P₁₂ from OQMD", "solid Ba₂Ge₂Te₅ from the Materials Project"]}, "unpaired_electrons": {"+1": 0, "0": 1, "-1": 0}, "capture_of_a_carrier": {"charge_before": 0, "captures": "electron", "zero_phonon_line_eV": 1.37, "relaxation_energy_eV": 0.25, "mean_phonon_energy_meV": 16, "huang_rhys_factor": 16.0, "classical_barrier_to_nonradiative_capture_eV": 1.27, "emission_peak_if_radiative_eV": 1.12, "emission_width_at_300_K_eV": 0.27}}, "structure": {"cell": {"a": 16.564, "b": 6.498, "c": 7.095}, "sites": [["Ba", "4c", 0.1621, 0.25, 0.1003], ["P", "4c", 0.0967, 0.25, 0.6659], ["P", "4c", 0.3785, 0.25, 0.1206], ["P", "8d", 0.0651, 0.0063, 0.4619], ["Te", "4c", 0.2473, 0.25, 0.5952], ["Te", "4c", 0.4373, 0.25, 0.4404]], "relaxed_in": "r²SCAN+rVV10", "starting_structure": "a measured one from the Crystallography Open Database"}, "ground_state": {"method": "r²SCAN+rVV10", "program": "our DFT code", "energy_above_hull_meV_per_atom": 0, "magnetic_order": "none"}, "notes_on_the_results": {"notes": ["Charges from +1 to −1 were calculated, in a supercell of 56 atoms whose images lie 9.6 Å apart. There, at one mean-value k-point, away from Γ, VASP relaxed eleven defect structures with PBEsol, and then, with r²SCAN+rVV10, the best at each charge that the defect held. A relaxation stops, often at its first step in the second functional, once it is predicted to gain under 4 meV more in the first or 8 meV in the second, and that gain is counted. One that runs out of steps may have up to 50 meV left. The size correction (after Kumagai and Oba) uses a static permittivity of 12.2 to 19.5 by axis. Of three sites it is on the one that is lowest at a charge of −1, by 0.09 and 0.26 eV in PBEsol. Its other charges were started only there, and on another site its levels may differ.", "Aligned by the mean electrostatic potential, HSE06's valence-band top lies 0.24 eV below r²SCAN+rVV10's, and its conduction-band bottom 0.16 eV above r²SCAN+rVV10's, whose gap is 1.30 eV with the supercell's settings. These values leave out spin–orbit coupling, which narrows the ground state's gap by 0.04 eV. Unless it is said below, a deep level stays put while those edges move, so its depth changes by that edge's shift.", "At a charge of −1, it has 2 P at 2.38 Å and 1 Te at 2.63 Å, where P had 2 P at 2.22 Å and 1 Te at 2.47 Å, and lies 0.3 Å off the site. At a charge of 0, with one unpaired electron and 61% of the atoms' spin on two Te, it has 2 P at 2.36 Å and 1 Te at 2.64 Å, where P had 2 P at 2.22 Å and 1 Te at 2.47 Å. At a charge of +1, it has 2 P at 2.35 to 2.38 Å and 1 Te at 2.77 Å, where P had 2 P at 2.22 Å and 1 Te at 2.47 Å.", "At a charge of 0 the defect can capture an electron from the conduction-band bottom, which frees 1.37 eV. The atoms then move, by 4.7 amu^½ Å in mass-weighted distance, and give 0.25 eV to phonons, so the emission peaks at 1.12 eV. Of that relaxation, 0.04 eV is the correction for the cell's size, mostly for the ions' polarisation beyond it. The motion and its forces are only those within the cell. By the forces that set off that motion, the phonons' mean energy is 16 meV, and so the Huang–Rhys factor is 16. That makes the band 0.15 eV wide at half its height in the cold, and 0.27 eV at 300 K. The two states' parabolas cross 1.3 eV up, which is the classical barrier to capture without light. Any error in HSE06's gap passes into these energies. Stiff modes rule the phonons' mean energy, so the Huang–Rhys factor is a lower bound. In our tests in GaN, this method's emission peaks were 0.15 to 0.9 eV too low.", "With the Fermi level less than 0.40 eV below the conduction-band bottom its energy is below zero, so it would form until it had pushed the Fermi level back.", "The level (+1/0) lies inside r²SCAN's own valence band, and would leave the gap if it moved with that edge to HSE06's. The charge 0 is stable by only 0.05 eV, which is within this method's error, so it may not be stable at all. Only the nearest neighbours are listed, so longer bonds may be left out."]}, "run_times": {"this_property": ["Our DFT code, r²SCAN single point (28 atoms, 18 k-points): 19 s on 4 vCPUs (AMD EPYC).", "Our DFT code, r²SCAN single point (28 atoms, 60 k-points): 16 s on 16 vCPUs (AMD EPYC).", "Our DFT code, r²SCAN single point with band energies, 3 runs (28 atoms, 18 k-points): from 12 s (bands at 11 k-points) to 20 s (bands at 37 k-points) on 16 vCPUs, summing to 47 s.", "Our DFT code, HSE06 single point with band energies (28 atoms, 18 k-points, bands at 3 k-points): 4.2 min on 32 vCPUs (Intel Xeon).", "Our DFT code, r²SCAN single point with band energies (28 atoms, 24 k-points, bands at 4 k-points): 15 s on 16 vCPUs (Intel Xeon).", "Our DFT code, r²SCAN DFPT Γ-point phonons, permittivity and Born charges with their ground state (28 atoms, 32 k-points, further k-points of its own for the field's response): 5.5 min on 16 vCPUs (Intel Xeon).", "pydefect, finite-size charge corrections, 12 runs: 2 to 3 s each on 4 vCPUs (AMD EPYC), summing to 30 s.", "Its runs, timed or not, include those on the perfect crystal, and any on an element, but not those behind its hull of competing phases."]}}